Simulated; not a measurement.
{"formula": "CrAs", "space_group": "Pnma", "property": "the elastic constants, and the bulk, shear and Young's moduli", "method": {"name": "small strains, starting from the crystal as relaxed in PBE", "program": "our DFT code", "run_in": "PBE", "as_run": ["Our DFT code strained the relaxed crystal, in PBE."], "in_general": "The cell is strained slightly along each independent direction, its atoms are relaxed, and the elastic constants are read from the stresses, in the ground state's own method and magnetic order. The moduli are Hill's means for a dense polycrystal at 0 K. They say how a perfect crystal gives at first, and nothing of when it yields or breaks. Our DFT code, VASP or ABINIT gives the forces and stresses, and our own scripts fit the constants to them. Outside our DFT code they also relax the atoms, and they correct VASP's stress for its cutoff."}, "notes": ["Our DFT code strained the relaxed crystal, in PBE."], "structure": {"cell": {"a": 5.542, "b": 3.638, "c": 6.145}, "sites": [["Cr", "4c", 0.011, 0.25, 0.2006], ["As", "4c", 0.1964, 0.25, 0.5824]], "relaxed_in": "PBE", "starting_structure": "a measured one from the Crystallography Open Database"}, "values": {"bulk_modulus_in_GPa": 90, "shear_modulus_in_GPa": 70, "Young's_modulus_in_GPa": 167}, "notes_on_the_results": {"notes": ["Elastic constants in GPa (atoms relaxed under strains of about 2%, x along a and y in the plane of a and b): C₁₁ = 173, C₁₂ = 63.5, C₁₃ = 59.9, C₂₂ = 148, C₂₃ = 45.9, C₃₃ = 156, C₄₄ = 51.1, C₅₅ = 110, C₆₆ = 111.", "A polycrystal, by Hill's mean: bulk modulus 90.1 GPa, shear modulus 70.0 GPa, Young's modulus 167 GPa, Poisson's ratio 0.19."]}, "run_times": {"this_calculation": ["Our DFT code, PBE relaxation in a fixed cell for the elastic constants, 7 runs (8 atoms, 2,508 k-points, spin-polarised): from 3.8 min (3 steps) to 25 min (5 steps) on 16 vCPUs, summing to 56 min."]}}